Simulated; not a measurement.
{"formula": "Bi8Te9", "space_group": "R-3m", "property": "Seebeck coefficient against doping and temperature", "of": {"carriers": "electrons"}, "method": {"name": "Boltzmann equation at a constant relaxation time, on HSE06's bands with spin–orbit coupling, as our own script fitted them to its levels and r²SCAN's", "program": "The DFT code and BoltzTraP2 26.3.1", "known_error": "In our tests on five undoped semimetals at 300 K, it had the wrong sign in two, and missed the measured coefficients by 8 to 79 μV/K, while it gave another, Fe₂VAl, a false gap of about 1 eV. In later tests with the DFT code on ScAs and WSi₂, whose bands overlap by over 1 eV, it had the right signs, and missed their small coefficients by up to 7 μV/K. Our only test on a doped crystal whose bands overlap by over 0.1 eV in r²SCAN was Cu₃SbSe₄, which is really a semiconductor, and there it missed measured coefficients by up to 370 μV/K. Our checks add no k-points between the lines that a note describes, so a value can occasionally be off by several times what they show, above all where many bands cross near an edge, as in a supercell."}, "notes": ["Each mass is that of one parabolic band with as many electrons and the same conductivity or Seebeck coefficient. Those are of the electrons alone, and count the undoped crystal's own among them.", "The values without an axis are for grains of all orientations side by side.", "While one sign of carrier conducts, the coefficient depends on how the relaxation time changes with energy, and not on its length. The second set of values has scattering in proportion to the density of states, which in doped crystals missed measurements by more, nearly always falling short, and sometimes had the wrong sign. Among undoped semimetals it had the measured sign in CoSi, NbP, NbAs, TaAs and ScAs, but on r²SCAN's bands not in Fe₂VAl.", "Doping only moves the Fermi level in the static crystal's bands, which is crude at 10²¹ per cm³. Phonon drag and polarons are left out, and whether the crystal can be so doped or so heated isn't calculated."], "caution": "Some of these results are doubtful; see the notes after them.", "structure": {"cell": {"a": 4.414, "c": 105.661}, "sites": [["Bi", "6c", 0, 0, 0.1176], ["Bi", "6c", 0, 0, 0.1745], ["Bi", "6c", 0, 0, 0.3526], ["Bi", "6c", 0, 0, 0.4126], ["Te", "3a", 0, 0, 0], ["Te", "6c", 0, 0, 0.0632], ["Te", "6c", 0, 0, 0.2348], ["Te", "6c", 0, 0, 0.298], ["Te", "6c", 0, 0, 0.4672]], "relaxed_in": "r²SCAN+rVV10", "starting_structure": "a calculated one from the Materials Project"}, "values": {"net_doping_per_cm3": [1e+18, 1e+19, 1e+20, 1e+21], "seebeck_coefficient_microvolt_per_K": {"300 K": [32, 27, -61, -32], "600 K": [-13, -17, -60, -51], "900 K": [-42, -44, -67, null]}, "seebeck_coefficient_with_scattering_by_density_of_states_microvolt_per_K": {"300 K": [7, 3, -66, -3], "600 K": [-44, -46, -52, 21], "900 K": [-50, -50, -44, 29]}, "seebeck_coefficient_by_axis_microvolt_per_K": {"a": {"300 K": [34, 29, -62, -32], "600 K": [-11, -16, -58, -48], "900 K": [-38, -41, -62, -62]}, "c": {"300 K": [-36, -35, -7, null], "600 K": [-61, -65, -114, null], "900 K": [null, null, null, null]}}, "conductivity_over_relaxation_time_1e18_per_ohm_m_s": {"300 K": [8.9, 8.6, 11, 52], "600 K": [11, 11, 14, 49], "900 K": [14, 14, 16, 47]}, "conductivity_over_relaxation_time_by_axis_1e18_per_ohm_m_s": {"a": {"300 K": [13, 12, 16, 69], "600 K": [16, 16, 20, 66], "900 K": [20, 20, 23, 62]}, "c": {"300 K": [0.82, 0.86, 0.99, null], "600 K": [0.99, 1.0, 1.4, null], "900 K": [1.5, 1.5, 2.1, null]}}, "undoped_seebeck_coefficient_microvolt_per_K": {"300 K": 33, "600 K": -12, "900 K": -41}, "undoped_seebeck_coefficient_with_scattering_by_density_of_states_microvolt_per_K": {"300 K": 8, "600 K": -44, "900 K": -50}, "undoped_seebeck_coefficient_by_axis_microvolt_per_K": {"a": {"300 K": 35, "600 K": -11, "900 K": -38}, "c": {"300 K": -36, "600 K": -60, "900 K": null}}, "undoped_conductivity_over_relaxation_time_1e18_per_ohm_m_s": {"300 K": 8.9, "600 K": 11, "900 K": 14}, "undoped_conductivity_over_relaxation_time_by_axis_1e18_per_ohm_m_s": {"a": {"300 K": 13, "600 K": 16, "900 K": 20}, "c": {"300 K": 0.81, "600 K": 0.99, "900 K": 1.5}}, "undoped_carriers_of_each_sign_per_cm3": {"300 K": 3.3e+19, "600 K": 5.8e+19, "900 K": 9.3e+19}, "fermi_level_above_the_conduction_band_bottom_eV": {"300 K": [0.15, 0.16, 0.23, 0.57], "600 K": [0.16, 0.17, 0.23, 0.56], "900 K": [0.17, 0.18, 0.23, 0.54]}, "conductivity_mass_in_electron_masses": {"300 K": [0.25, 0.26, 0.28, 0.54], "600 K": [0.28, 0.28, 0.29, 0.57], "900 K": [0.31, 0.32, 0.33, 0.6]}, "seebeck_mass_in_electron_masses": {"300 K": [0.36, 0.39, 0.63, 1.1], "600 K": [0.47, 0.48, 0.5, 0.86], "900 K": [0.49, 0.49, 0.5, null]}, "highest_power_factor_over_relaxation_time_1e10_W_per_m_K2_s": {"300 K": 5.8, "600 K": null, "900 K": null}, "doping_at_that_power_factor_per_cm3": {"300 K": 9e+20, "600 K": null, "900 K": null}, "seebeck_coefficient_at_that_power_factor_microvolt_per_K": {"300 K": -36, "600 K": null, "900 K": null}, "overlap_of_these_bands_eV": 0.19}, "ground_state": {"method": "r²SCAN+rVV10", "program": "dft", "energy_above_hull_meV_per_atom": null, "magnetic_order": "none"}, "notes_on_the_results": {"notes": ["The bands are r²SCAN's, corrected by a fit to HSE06's own levels at 46 k-points. Near the edges the fit misses a point that is left out of it by about 14 meV, on average.", "The bands have an overlap of 0.19 eV, against an overlap of 0.21 eV in r²SCAN with spin–orbit coupling. A narrow gap or an overlap can change much with the method, and these results with it. HSE06 was made self-consistent on a thin k-mesh, which can widen a narrow gap by about 0.05 eV.", "The sums count the calculated bands' states within 1.2 eV of the band edges, with BoltzTraP2's limit on the Fermi function's argument (fd._FD_XMAX) set to 60. For the second set, our script finds the mean squared velocity at each energy in bins of 0.005 meV, on up to eight randomly shifted k-meshes.", "BoltzTraP2 interpolated the bands from 1,289 k-points that symmetry leaves distinct, and misses further points near the edges by about 1 meV. The crystal's lattice planes lie up to 35.2 Å apart, so each k-point near a band edge was put on a line of 16 across the zone, at right angles to those planes. As a check, the sums were repeated with lines of half as many, and with a Fourier series that is smoother from one line to the next, and on a coarser mesh of the interpolated bands, each time with other random shifts. That changes the given tables of Seebeck coefficients and conductivities by 4% or less, with a coefficient's size taken as at least 86 μV/K and at most 500. Any that it changes by over 5%, or doesn't give, is null, as is an axis's coefficient wherever its conductivity is. So is any mass or power factor that rests on one, or itself changes by over 10%, or whose best doping isn't settled.", "If the real crystal has a gap, even HSE06 may leave it too narrow or closed, since the structure was relaxed without one, which can move the bonds that set it.", "The undoped crystal's own electrons and holes change the coefficient by 10 μV/K or more up to 10²⁰ per cm³ at 300 K, up to 10²⁰ at 600 K and up to 10²⁰ at 900 K, and the second set's often at heavier doping and lower temperature too. Those values, of which some even have their sign reversed, hang on the overlap, and on giving electrons and holes the same relaxation time.", "The undoped values hang on the overlap, and the coefficient above all on the assumption that electrons and holes have the same relaxation time.", "The highest power factor is sought among the dopings of 10¹⁷ to 10²¹ per cm³ that give the coefficient the carriers' own sign, and leave the Fermi level within 0.5 eV of the overlap. At 300 K its coefficient is under 100 μV/K in size, so the carriers' own conduction of heat would leave a poor thermoelectric.", "The remaining notes are on the crystal's structure and ground state.", "The ground state's bands, in r²SCAN+rVV10, touch or overlap only slightly, and that functional can close a real gap.", "Spin–orbit coupling takes the ground state's density of states at the Fermi level from 0.01 to 0.07 per eV per atom."]}, "run_times": {"this_property": ["r²SCAN single point, 2 runs (17 atoms): 29 s (100 k-points) and 30 s (25 k-points) on 4 vCPUs.", "r²SCAN single point with band energies, 3 runs (17 atoms, 49 k-points): from 23 s (bands at 15 k-points) to 56 s (bands at 35 k-points) on 4 vCPUs (Intel Xeon), summing to 2.0 min.", "r²SCAN+SOC single point with band energies, 28 runs (17 atoms, 49 k-points): from 21 s (bands at 4 k-points) to 3.7 min (bands at 55 k-points) on 16 vCPUs, summing to 43 min.", "Gaussian-process model of a hybrid's correction to the bands, 4 runs: 2 to 4 s each on 4 vCPUs (Intel Xeon), summing to 12 s.", "HSE06+SOC single point with band energies, 7 runs (17 atoms, 16 k-points, bands at 6 k-points, light settings): 15 to 18 min each on 16 vCPUs (AMD EPYC), summing to 1.9 h.", "BoltzTraP2, band interpolation and Boltzmann transport (17 atoms, 18 bands, 1,289 irreducible k-points): 2.3 min on 16 vCPUs (AMD EPYC).", "BoltzTraP2, band interpolation and Boltzmann transport, 3 runs (17 atoms, 18 bands): from 30 s (649 irreducible k-points) to 3.4 min (1,289 irreducible k-points) on 4 vCPUs (AMD EPYC), summing to 6.4 min.", "Together these used 43 vCPU-hours."]}}